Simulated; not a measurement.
{"formula": "KLaTe2", "space_group": "R-3m", "property": "point defect", "of": {"defect": "interstitial H"}, "method": {"name": "HSE06 supercell at one k-point, with the atoms held where r²SCAN+rVV10 left them after a search in PBEsol, and corrected for its size", "program": "VASP 6.6.1, with our DFT code for the band gap and the permittivities, and pydefect 0.10.1 for the correction", "known_error": "Hydrogen's levels were 0.09 eV from measured ones on average in eight semiconductors."}, "notes": ["Charges from +1 to −1 were calculated, in a supercell of 48 atoms whose images lie 12.7 Å apart. There, at one mean-value k-point, away from Γ, VASP relaxed ten defect structures with PBEsol, and then, with r²SCAN+rVV10, the best at each charge that the defect held. A relaxation stops, often at its first step in the second functional, once it is predicted to gain under 4 meV more in the first or 8 meV in the second, and that gain is counted. One that runs out of steps may have up to 50 meV left. The size correction (after Kumagai and Oba) uses a static permittivity of 7.5 to 13.7 by axis.", "Only its likeliest places were calculated, so a lower one may have been missed. Only the nearest neighbours are listed, so longer bonds may be left out.", "The remaining notes are on the crystal's structure and ground state.", "The gap in r²SCAN+rVV10 is typically 20 to 30% too narrow, by our tests.", "With spin–orbit coupling a gap in r²SCAN+rVV10 is usually too narrow, so it needn't be nearer the real one than the gap without."], "caution": "Some of these results are doubtful; see the notes after them.", "structure": {"cell": {"a": 4.686, "c": 24.219}, "sites": [["K", "3a", 0, 0, 0], ["La", "3b", 0, 0, 0.5], ["Te", "6c", 0, 0, 0.2402]], "relaxed_in": "r²SCAN+rVV10", "starting_structure": "a measured one from the Crystallography Open Database"}, "values": {"host_band_gap_eV": 2.2, "stable_charges": [1, -1], "transition_levels": [{"charges": "+1/-1", "above_valence_band_eV": 1.1, "below_conduction_band_eV": 1.11}]}, "ground_state": {"method": "r²SCAN+rVV10", "program": "our DFT code", "energy_above_hull_meV_per_atom": 0, "magnetic_order": "none"}, "notes_on_the_results": {"notes": ["VASP then ran HSE06 on four of the defect's structures and on the perfect cell, with the atoms held. Those are the states that were stable in r²SCAN or might become so, and the hybrid hasn't tested any other charge. The valence-band top is the perfect cell's highest level, moved by r²SCAN's step from its k-point to the true top, and the gap of 2.2 eV is HSE06's by our DFT code. These values leave out spin–orbit coupling, which narrows the ground state's gap by 0.25 eV.", "As the Fermi level rises through the gap, the defect's charge goes from +1 to −1. (+1/−1) lies 1.10 eV above the valence-band top and 1.11 eV below the conduction-band bottom. It takes more than one electron at once (negative U), and there the charge 0 lies 0.41 eV higher.", "Counting from the valence-band top, the study from r²SCAN+rVV10's energies, in the same gap, has (+1/−1) at 0.99 eV.", "At a charge of +1, it has 1 Te at 1.72 Å. At a charge of −1, it has 3 La at 2.47 Å and 1 Te at 2.84 Å.", "Much of the conduction-band bottom lies on La, whose 4f levels r²SCAN+rVV10 misplaces, so the defect's levels are less sure than usual."]}, "run_times": {"this_property": ["Our DFT code, r²SCAN single point, 2 runs (4 atoms): 5 s (64 k-points) and 7 s (256 k-points) on 4 vCPUs (AMD EPYC).", "Our DFT code, r²SCAN single point with band energies, 2 runs (4 atoms, 64 k-points): 5 s (bands at 13 k-points) and 7 s (bands at 48 k-points) on 4 vCPUs (AMD EPYC).", "Our DFT code, HSE06 single point with band energies (4 atoms, 64 k-points, bands at 1 k-point): 24 s on 16 vCPUs (AMD EPYC).", "Our DFT code, r²SCAN single point with band energies (4 atoms, 108 k-points, bands at 4 k-points): 6 s on 4 vCPUs (AMD EPYC).", "Our DFT code, r²SCAN DFPT Γ-point phonons, permittivity and Born charges with their ground state (4 atoms, 108 k-points, further k-points of its own for the field's response): 29 s on 4 vCPUs (AMD EPYC).", "pydefect, finite-size charge corrections, 17 runs: 2 to 3 s each on 4 vCPUs, summing to 40 s.", "Its runs, timed or not, include those on the perfect crystal, and the semilocal search for the defect's structures."]}}